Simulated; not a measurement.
{"material": "amorphous Al₅₂Ge₄₈ oxide", "family": "silicate glasses and oxynitrides", "design": {"base": "Al", "second": "Ge", "second_percent": 48, "third": null, "third_percent": 0, "fourth": null, "fourth_percent": 0, "nitrogen": 0}, "nominal_atomic_percent": {"Al": 18.98, "Ge": 17.52, "O": 63.5}, "method": "One cell of this glass, which learned potentials quenched from the melt and DFT then relaxed. One cell's values scatter about the glass's. Springs kept the hot anions from pairing. So fast a quench leaves more disorder than a real glass has, and the composition may really crystallise or unmix. VASP then calculated the cells in r²SCAN+rVV10 at one k-point, without spin. A cell counts as relaxed if no force is over 0.15 eV/Å. A learned potential proposes how the ions follow a strain or a field, and directions in which it slides are pinned. That can leave one cell's modulus a fifth too high. The moduli are Voigt's averages, an upper bound. Neighbours are counted within 1.32 times the cation's usual distance to its three nearest anions, and their means are over the cations. The mean bond length averages each kind of bond's median. The formation energy is from the elements' crystals and molecules, whose runs had their own cutoff and k-meshes, with no correction. The electrons' responses are plain r²SCAN's. The spectrum is of independent electrons on a finer mesh, with the empty bands raised by HSE06's shift. Tauc's line is fitted where α is 30,000 to 200,000 per cm, and no gap is given where it ends well below the cells' lowest transitions. The index is at 633 nm, from ε∞ in a finite field, with that spectrum's dispersion.", "check_against_measurements": {"summary": "Against measurements on dense films and bulk glasses of oxides and oxynitrides, this method's mean error, and its root-mean-square error in a change, were: density 1% low and 5% (45 cases); Young's modulus 18% low and 21% (29 cases); index 1% high and 3% (34 cases); dielectric constant κ 3% low and 37% (76 cases); Tauc gap 13% low and 23% (31 cases, and 1 with no value). Over amorphous materials of all sorts, they were 1% high and 2% for 50 bond lengths, and 1% high and 13% for 53 coordination numbers. No formation energy or thermal conductivity was compared.", "properties": {"density": {"bar": "met", "least_change_taken_as_resolved": "12%"}, "Young's modulus": {"bar": "missed, with an error in a change of 21% (23% among films), against a bar of 11% and 64% for predicting no change", "least_change_taken_as_resolved": "26%"}, "refractive index": {"bar": "missed, with an error in a change of 4.1% among films, against a bar of 3.5% and 19% for predicting no change", "least_change_taken_as_resolved": "7%"}, "dielectric constant κ": {"bar": "missed, with an error in a change of 37% (45% among films), against a bar of 15% and 90% for predicting no change", "least_change_taken_as_resolved": "45%"}, "Tauc gap": {"bar": "missed, with an error in a change of 23%, against a bar of 9% and 39% for predicting no change", "least_change_taken_as_resolved": "26%"}, "mean bond length": {"bar": "missed, with an error in a change of 2.7% among films, against a bar of 2% and 22% for predicting no change", "least_change_taken_as_resolved": "4%"}, "mean coordination number": {"bar": "missed, with an error in a change of 13% (15% among films), against a bar of 10% and 69% for predicting no change", "least_change_taken_as_resolved": "17%"}}}, "atoms_in_the_cell": {"Al": 20, "Ge": 18, "O": 66}, "density_g_per_cm3": 3.855, "youngs_modulus_gpa": 103.979, "mean_coordination": 4.579, "mean_bond_length_angstrom": 1.806, "formation_energy_ev_per_atom": -2.426, "static_dielectric_constant": 8.795, "refractive_index": 1.725, "tauc_gap_ev": 4.433, "bulk_modulus_gpa": 67.273, "shear_modulus_gpa": 41.846, "electronic_dielectric_constant": 2.918, "hse06_gap_between_levels_at_gamma_ev": 4.38, "failures": [], "structure_from_the_learned_potential": {"cubic_cell_side_angstrom": 10.783, "positions_angstrom": {"Al": [[0.964, 5.417, 6.652], [8.459, 1.572, 9.896], [7.165, 7.667, 5.984], [8.73, 1.637, 3.943], [9.466, 9.145, 0.174], [2.545, 5.255, 9.506], [5.103, 4.953, 2.109], [9.682, 2.788, 7.023], [2.024, 8.423, 9.588], [5.293, 1.935, 9.0], [3.657, 1.273, 5.84], [2.125, 9.258, 6.173], [5.731, 0.883, 4.274], [2.914, 4.185, 4.676], [8.953, 6.336, 10.735], [9.681, 3.127, 1.804], [9.829, 9.078, 4.821], [3.018, 6.704, 1.332], [9.068, 10.688, 8.144], [7.457, 7.986, 8.603]], "Ge": [[6.137, 10.482, 7.261], [1.863, 3.811, 1.669], [10.708, 7.139, 2.521], [10.758, 8.465, 7.772], [5.571, 5.567, 4.925], [7.059, 3.226, 6.217], [10.567, 10.602, 2.668], [9.082, 5.42, 7.771], [2.611, 2.184, 10.109], [1.124, 0.974, 7.666], [7.176, 3.743, 0.222], [6.899, 10.177, 2.169], [2.564, 1.29, 2.852], [3.939, 9.214, 3.29], [3.989, 4.023, 7.436], [4.226, 10.485, 0.368], [5.502, 6.088, 9.944], [8.186, 5.215, 3.0]], "O": [[6.104, 2.428, 4.968], [2.13, 2.02, 1.215], [4.948, 6.233, 0.811], [9.55, 10.743, 4.239], [2.448, 0.241, 6.64], [1.729, 5.316, 5.136], [5.618, 9.878, 3.483], [7.182, 0.895, 3.169], [10.74, 10.147, 1.019], [5.133, 0.222, 5.9], [10.71, 8.72, 3.321], [3.235, 4.883, 1.589], [8.654, 2.344, 5.596], [3.601, 2.612, 8.618], [1.511, 1.077, 9.376], [9.577, 5.365, 9.437], [9.919, 1.568, 2.531], [5.228, 0.228, 8.617], [9.985, 7.38, 0.961], [3.218, 9.441, 10.299], [8.571, 3.488, 3.158], [1.99, 3.834, 10.429], [8.298, 7.872, 10.146], [10.779, 10.447, 7.702], [6.515, 5.697, 3.084], [0.408, 8.827, 5.928], [8.14, 3.779, 7.606], [2.242, 3.085, 3.36], [3.905, 1.202, 4.05], [8.69, 10.605, 9.936], [8.329, 5.145, 1.183], [2.434, 6.806, 10.343], [3.303, 2.987, 6.007], [1.537, 6.655, 2.289], [4.448, 5.288, 6.328], [8.745, 2.79, 0.36], [4.185, 1.414, 10.612], [0.576, 2.247, 6.696], [9.471, 1.733, 8.477], [0.212, 4.212, 1.659], [5.897, 3.58, 1.367], [7.658, 0.485, 7.217], [5.913, 10.249, 0.71], [8.368, 9.466, 1.767], [5.733, 7.259, 5.109], [4.395, 4.778, 3.811], [5.814, 7.571, 9.223], [7.799, 6.615, 7.403], [3.455, 10.581, 2.04], [8.387, 8.266, 5.019], [4.29, 5.036, 9.151], [10.697, 6.706, 7.404], [2.03, 8.482, 7.787], [6.952, 5.085, 9.876], [6.787, 2.269, 9.9], [7.109, 4.823, 5.402], [0.247, 8.6, 9.591], [8.975, 8.897, 7.83], [3.142, 9.129, 4.785], [1.314, 0.309, 3.495], [10.239, 4.486, 6.748], [6.494, 8.794, 7.214], [5.634, 3.023, 7.496], [3.921, 7.937, 2.207], [9.581, 6.149, 3.497], [2.203, 4.877, 7.837]]}}, "structure_relaxed_by_dft": {"cubic_cell_side_angstrom": 10.773, "positions_angstrom": {"Al": [[0.966, 5.427, 6.64], [8.442, 1.568, 9.884], [7.15, 7.661, 5.977], [8.737, 1.635, 3.933], [9.479, 9.119, 0.161], [2.541, 5.261, 9.489], [5.076, 4.942, 2.11], [9.674, 2.79, 7.013], [2.012, 8.421, 9.589], [5.283, 1.932, 8.983], [3.653, 1.284, 5.83], [2.123, 9.246, 6.177], [5.731, 0.903, 4.254], [2.878, 4.171, 4.648], [8.938, 6.309, 10.742], [9.667, 3.121, 1.804], [9.818, 9.073, 4.818], [3.023, 6.701, 1.328], [9.056, 10.681, 8.137], [7.452, 7.982, 8.6]], "Ge": [[6.117, 10.472, 7.252], [1.848, 3.815, 1.645], [10.698, 7.11, 2.53], [10.746, 8.466, 7.769], [5.564, 5.573, 4.912], [7.059, 3.231, 6.199], [10.564, 10.579, 2.659], [9.081, 5.424, 7.766], [2.608, 2.183, 10.106], [1.122, 0.979, 7.658], [7.166, 3.74, 0.233], [6.912, 10.152, 2.172], [2.558, 1.285, 2.84], [3.945, 9.202, 3.302], [3.996, 4.033, 7.429], [4.238, 10.475, 0.367], [5.499, 6.092, 9.939], [8.159, 5.191, 3.038]], "O": [[6.098, 2.454, 4.94], [2.114, 2.016, 1.197], [4.943, 6.234, 0.816], [9.539, 10.734, 4.237], [2.452, 0.243, 6.637], [1.728, 5.325, 5.127], [5.623, 9.878, 3.486], [7.188, 0.9, 3.153], [10.756, 10.113, 1.01], [5.137, 0.25, 5.887], [10.701, 8.696, 3.324], [3.237, 4.874, 1.585], [8.65, 2.335, 5.589], [3.593, 2.611, 8.608], [1.501, 1.075, 9.371], [9.574, 5.353, 9.438], [9.933, 1.563, 2.522], [5.206, 0.221, 8.612], [9.972, 7.352, 0.969], [3.21, 9.431, 10.305], [8.56, 3.464, 3.166], [1.979, 3.844, 10.413], [8.292, 7.844, 10.14], [10.764, 10.437, 7.697], [6.487, 5.694, 3.069], [0.408, 8.821, 5.92], [8.135, 3.791, 7.59], [2.215, 3.079, 3.342], [3.906, 1.22, 4.041], [8.692, 10.593, 9.93], [8.312, 5.119, 1.201], [2.427, 6.805, 10.334], [3.302, 3.004, 5.991], [1.54, 6.632, 2.284], [4.523, 5.316, 6.371], [8.728, 2.765, 0.371], [4.192, 1.418, 10.604], [0.572, 2.24, 6.669], [9.461, 1.737, 8.467], [0.194, 4.22, 1.649], [5.872, 3.566, 1.368], [7.639, 0.494, 7.231], [5.928, 10.231, 0.704], [8.381, 9.434, 1.772], [5.724, 7.275, 5.078], [4.37, 4.775, 3.817], [5.804, 7.579, 9.212], [7.787, 6.615, 7.394], [3.47, 10.579, 2.041], [8.369, 8.273, 5.016], [4.288, 5.027, 9.154], [10.68, 6.705, 7.399], [2.031, 8.479, 7.792], [6.955, 5.092, 9.873], [6.776, 2.273, 9.88], [7.133, 4.832, 5.356], [0.232, 8.589, 9.597], [8.956, 8.892, 7.836], [3.165, 9.114, 4.81], [1.321, 0.286, 3.496], [10.248, 4.482, 6.755], [6.481, 8.785, 7.205], [5.632, 3.005, 7.479], [3.915, 7.924, 2.215], [9.565, 6.124, 3.517], [2.21, 4.891, 7.817]]}}, "run_times": ["melt and quench on the learned potential PET-MAD-S 1.6 (with VASP's single points, to correct its pressure), 6 runs (96 to 104 atoms): 2,809 to 8,123 s each on 4 vCPUs (AMD EPYC, Intel Xeon).", "r²SCAN+rVV10 relaxation in VASP, 6 runs (96 to 104 atoms): 412 to 885 s each on 16 vCPUs (AMD EPYC, Intel Xeon).", "r²SCAN response to a field in VASP, 4 runs (96 to 104 atoms): 817 to 3,990 s each on 16 vCPUs (AMD EPYC, Intel Xeon).", "r²SCAN+rVV10 force constants in VASP, 4 runs (96 to 104 atoms): 842 to 1,398 s each on 16 vCPUs (AMD EPYC, Intel Xeon).", "r²SCAN+rVV10 elastic constants in VASP, 6 runs (96 to 104 atoms): 1,386 to 1,906 s each on 16 vCPUs (AMD EPYC, Intel Xeon).", "HSE06 levels in VASP, 4 runs (96 to 104 atoms): 185 to 271 s each on 16 vCPUs (AMD EPYC, Intel Xeon).", "r²SCAN optical spectrum in VASP, 4 runs (96 to 104 atoms): 464 to 1,073 s each on 16 vCPUs (AMD EPYC, Intel Xeon)."]}